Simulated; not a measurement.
{"formula": "In2AlF9", "space_group": "P321", "property": "lattice thermal conductivity", "of": {"temperature_K": 300}, "method": {"name": "harmonic phonons by finite displacements in r²SCAN", "program": "Our DFT code for the forces and phonopy 4.13 for the interpolation, with our own scripts for the force constants and sums", "known_error": "In our tests of r²SCAN, 11 of 136 crystals with a measured structure had an imaginary mode, and in 7 crystals whose lowest mode was at 20i to 73i cm⁻¹, VASP's lay within 9 cm⁻¹ of it."}, "notes": ["The remaining notes are on the crystal's structure and ground state.", "The gap of a halide in r²SCAN is typically 25 to 35% too narrow, by our tests."], "caution": "Some of these results are doubtful; see the notes after them.", "values": {"conductivity_W_per_m_K": null}, "structure": {"cell": {"a": 5.542, "c": 6.933}, "sites": [["In", "2d", "1/3", "2/3", 0.3164], ["Al", "1a", 0, 0, 0], ["F", "3f", 0.5434, 0, 0.5], ["F", "6g", 0.1501, 0.3089, 0.1491]], "relaxed_in": "r²SCAN", "starting_structure": "a calculated one, made by putting other elements into a structure from the Materials Project or the Crystallography Open Database and relaxing it with the learned potential PET-OMat"}, "ground_state": {"method": "r²SCAN", "program": "our DFT code", "energy_above_hull_meV_per_atom": 27, "magnetic_order": "none"}, "notes_on_the_results": {"notes": ["No conductivity was calculated, since the Boltzmann equation needs every phonon to be real.", "There are imaginary modes at 2 of the 4 wavevectors that were calculated. The lowest calculated mode is 56i cm⁻¹ at A. It has 99% of its kinetic energy on F. F moves furthest. So the crystal would distort at 0 K, unless zero-point motion prevents it. Heat can make such a structure stable, which harmonic phonons can't show."]}, "run_times": {"this_property": ["Our DFT code, r²SCAN single point, 58 runs: from 11 s (12 atoms, 4×4×4 k-mesh) to 33 s (24 atoms, 32 k-points) on 4 vCPUs (AMD EPYC), summing to 24 min.", "Our DFT code, r²SCAN DFPT permittivity and Born charges with their ground state (12 atoms, 4×4×4 k-mesh, further k-points of its own for the field's response): 12 s on 16 vCPUs (AMD EPYC).", "phonopy, phonon spectrum and thermal properties from given force constants (12 atoms): 4 s on 4 vCPUs (AMD EPYC).", "phonopy, phonon density of states from given force constants (12 atoms): 2 s on 4 vCPUs (AMD EPYC).", "Together these used 98 vCPU-minutes."]}}